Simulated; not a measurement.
{"property": "XPS core-level shifts at a defect", "host": "bixbyite Y₂O₃", "formula": "Y2O3", "space_group": "Ia-3", "defect": "an interstitial H", "symbol": "H_i(+1)", "charge": 1, "series": ["Core-level shifts of the host's atoms around an interstitial guest in bixbyite Y₂O₃"], "method": "Every value is calculated by DFT, and not measured, in the plane-wave PAW program VASP 6.6.1. The cell has 160 sites, on a lattice from r²SCAN in our DFT code, with one mean-value k-point, a cutoff of 410 eV and the PAW files H, O and Y_sv. The start is the lowest state of this charge in an earlier search of many sites, shapes and spins, in r²SCAN and HSE06. Its relaxation is in the meta-GGA r²SCAN, as a closed shell. That state's bonds, charges and core levels are used to choose at most three atoms, within 5.5 Å of the defect. On that structure, r²SCAN, the screened hybrid HSE06 and the GGA PBEsol give each one's binding energy as the difference of two total energies (ΔSCF), without and with a whole core hole. Its electron leaves the cell, the valence electrons relax, and the atoms and the other core electrons are held. The hole has no spin, and there is no spin–orbit coupling. Such an energy holds a constant of the PAW file, so only its shift is given, from a reference in the same supercell. Our own code aligns each cell with the perfect one by its far atoms' core levels, and takes out the potential of a charged defect's images, as Kumagai and Oba's point charges (Phys. Rev. B 89, 195205) in the crystal's calculated static permittivity. Bader charges are from critic2, with the smooth valence density summed in the whole density's basins, so they can differ from all-electron ones. The warm-ups start from neutral atoms' density, which in a charged cell draws a harmless warning from VASP's mixer (BRMIX).", "definitions": "A positive shift is to a higher binding energy. It's that between two peaks of one sample, with one Fermi level, in the limit of few defects. A defect that moves the Fermi level also moves all the peaks together, which isn't counted. A charged defect's own potential is counted, with no screening by free carriers or by a nearby defect of the other sign. The initial-state part is from the Kohn–Sham core level in the ground state, and the screening part is the rest, which is negative where the electrons screen the hole better than at the reference. The final state is the one that an SCF with a closed shell reached, and there are no satellites, widths or intensities. Few atoms lie beside a dilute defect, so a shift doesn't show that its peak could be seen. A small v is a vacancy.", "lab_check": "This method missed its lab check, whose mark was a mean miss of 25%. On 36 shifts of a host's atom with one or two known bonds changed, r²SCAN's mean miss was 0.63 eV, or 56% of the measured shifts' mean size (59% in HSE06 and 52% in PBEsol). Of the 34 that were measured at 0.3 eV or more, it gave 33 the right sign and 1 almost no shift, but it gave the smaller shift of Si–H in silicon the wrong sign. All are lines of O, C, Si, Ge or As, so no metal's line was checked, and none was measured at a lone defect in a bulk crystal. They are of the same bond at a surface, at an interface or in a film, where its strain, screening and charge differ. Our shift was too large in 13 of the 14 where our defect was charged (mostly O–H), and too small in 15 of the 22 where it was neutral. On 6 shifts between two forms of a guest, mostly in heavily doped or implanted samples, r²SCAN's mean miss was 2.55 eV (89%), with every sign right. Most of that miss is from two shifts in SiO₂ between forms of opposite charge, which it made about 2.5 times too large.", "known_error": "In our tests in r²SCAN, a cell about twice as large moved 35 shifts at 16 charged defects by a mean 0.02 eV (1.5% of their mean size) and at most 0.08, and 12 shifts at 6 neutral ones by a mean 0.04 eV (6%) and at most 0.15, at a deep defect in silicon. A cutoff of 600 eV with harder PAW files for the light elements moved 20 shifts by a mean 0.01 eV (0.7%). Like atoms' core levels in the perfect cells differ by up to 0.04 eV, and mostly by under 0.01, so a shift of under 0.1 eV means little. Searching 61 defects again, with three times the random moves, found a lower state at 7 of their 183 stable charges (4%).", "notes": ["H has no core level.", "In the lab check, r²SCAN gave this defect's O with 1 H at 0.99 Å, 4 Y at 2.36 to 2.68 Å and 1 O at 2.74 Å a 1s shift of +2.80 eV from the host's mean line. That is 22% off the +2.30 eV that was measured for the same bonds at a surface, at an interface or in a film (the median of Boysen 2021, PMC8693876; Mai 2018, PMC9078035)."], "lines": [{"line": "Y 3d", "atom": "Y4", "which": "the Y whose bonds the defect changes most, or one of several such, which is on or near a site of its own, 2.3 Å from the nearest part of the defect", "neighbours_in_r²SCAN": "6 O at 2.22 to 2.36 Å and 1 H at 2.32 Å", "Bader_charge_in_r²SCAN_e": 2.18, "against": "the line of Y on the same kind of site in the perfect crystal", "shift_eV": {"r²SCAN": 0.31, "HSE06": 0.33, "PBEsol": 0.29}, "shift_from_the_mean_line_of_all_its_sites_eV": {"r²SCAN": 0.29, "HSE06": 0.3, "PBEsol": 0.26}, "agreement_between_methods": "The three methods agree on the sign. They span 0.04 eV, or 13% of their mean size.", "parts_in_r²SCAN_eV": {"initial_state": 0.32, "screening": -0.01}, "alignment_and_images_included_in_r²SCAN_eV": 0.24, "reference_sites_in_r²SCAN": [{"share": 0.25, "neighbours": "6 O at 2.28 Å", "Bader_charge_e": 2.21, "shift_from_the_mean_eV": 0.08}, {"is_this_atom's": true, "share": 0.75, "neighbours": "6 O at 2.25 to 2.33 Å", "Bader_charge_e": 2.2, "shift_from_the_mean_eV": -0.03}]}, {"line": "O 1s", "atom": "O2", "which": "an O that is bonded to H, and is on or near a site of its own, 1.0 Å from the nearest part of the defect", "neighbours_in_r²SCAN": "1 H at 0.99 Å, 4 Y at 2.36 to 2.68 Å and 1 O at 2.74 Å", "Bader_charge_in_r²SCAN_e": -1.45, "against": "the line of O in the perfect crystal", "shift_eV": {"r²SCAN": 2.8, "HSE06": 2.85, "PBEsol": 2.56}, "agreement_between_methods": "The three methods agree on the sign. They span 0.29 eV, or 11% of their mean size.", "parts_in_r²SCAN_eV": {"initial_state": 2.08, "screening": 0.72}, "alignment_and_images_included_in_r²SCAN_eV": 0.24, "reference_sites_in_r²SCAN": [{"neighbours": "4 Y at 2.25 to 2.33 Å", "Bader_charge_e": -1.47}]}, {"line": "Y 3d", "atom": "Y15", "which": "of the Y at and around the defect, the one with the largest initial-state shift, which is on or near a site of its own, 3.7 Å from the nearest part of the defect", "neighbours_in_r²SCAN": "6 O at 2.17 to 2.68 Å", "Bader_charge_in_r²SCAN_e": 2.2, "against": "the line of Y on the same kind of site in the perfect crystal", "shift_eV": {"r²SCAN": 0.54, "HSE06": 0.57, "PBEsol": 0.52}, "shift_from_the_mean_line_of_all_its_sites_eV": {"r²SCAN": 0.51, "HSE06": 0.54, "PBEsol": 0.49}, "agreement_between_methods": "The three methods agree on the sign. They span 0.05 eV, or 9% of their mean size.", "parts_in_r²SCAN_eV": {"initial_state": 0.54, "screening": 0.0}, "alignment_and_images_included_in_r²SCAN_eV": 0.23, "reference_sites_in_r²SCAN": [{"share": 0.25, "neighbours": "6 O at 2.28 Å", "Bader_charge_e": 2.21, "shift_from_the_mean_eV": 0.08}, {"is_this_atom's": true, "share": 0.75, "neighbours": "6 O at 2.25 to 2.33 Å", "Bader_charge_e": 2.2, "shift_from_the_mean_eV": -0.03}]}], "structure_in_r²SCAN": {"shape": "One H lies between the sites, with 1 O at 0.99 Å.", "largest_force_eV_per_Å": 0.02, "triplet_above_the_closed_shell_at_this_structure_and_k_point_eV": 4.91, "nearest_and_most_shifted_atoms": {"columns": "atom, x, y and z (Å from the defect's middle), Bader charge (e), and initial-state shift (eV; O 1s and Y 3d) from its own site in the perfect crystal, or for one of the defect's own atoms from its reference", "rows": ["H1 0.000 0.000 0.000 +0.62 –", "O2 -0.625 0.682 0.361 -1.45 +2.08", "O3 1.217 -1.344 0.479 -1.47 +0.53", "Y4 0.298 -0.327 2.279 +2.18 +0.32", "Y5 0.267 2.470 -0.986 +2.21 +0.37", "Y6 -2.489 0.037 -0.982 +2.20 +0.38", "O7 -1.238 -1.540 -1.938 -1.46 +0.30", "O8 1.725 1.014 -1.932 -1.46 +0.30", "O9 -1.144 1.336 -2.385 -1.47 +0.26", "Y10 0.248 -2.939 -0.904 +2.21 +0.25", "Y11 2.913 -0.605 -0.902 +2.20 +0.27", "Y12 0.252 -0.272 -3.218 +2.20 +0.24", "O13 1.630 -1.872 -2.380 -1.47 +0.21", "O14 1.639 1.337 2.953 -1.46 +0.27", "Y15 -2.087 2.408 1.803 +2.20 +0.54", "O16 -1.239 0.991 3.323 -1.47 +0.41", "O17 -3.597 1.313 0.574 -1.47 +0.37", "O18 1.762 -1.563 3.402 -1.46 +0.39"]}, "primitive_cell_Å": ["5.3045 5.3045 5.3045", "5.3045 -5.3045 -5.3045", "-5.3045 5.3045 -5.3045"], "supercell_matrix": [[-1, 1, 0], [0, -1, 1], [1, 2, 1]], "nearest_image_Å": 15}, "run_times": ["r²SCAN relaxation in VASP, with core levels, a triplet's single point and Bader charges (161 atoms): 1,382 s on 16 vCPUs (AMD EPYC).", "r²SCAN relaxation of the perfect cell in VASP, with core levels and Bader charges (160 atoms): 566 s on 16 vCPUs (AMD EPYC).", "r²SCAN single point in VASP, and its Bader charges in critic2, 2 runs (160 to 161 atoms): 491 to 779 s each on 16 vCPUs (AMD EPYC).", "r²SCAN single points without a core hole and with each, in VASP, from a semilocal warm-up, 3 runs (160 to 161 atoms): 897 to 4,735 s each on 16 vCPUs (AMD EPYC).", "HSE06 single point without a core hole, in VASP, from a semilocal warm-up, 2 runs (160 to 161 atoms): 2,166 to 3,844 s each on 16 vCPUs (AMD EPYC, Intel Xeon).", "HSE06 single point with a core hole, in VASP, from a semilocal warm-up, 6 runs (160 to 161 atoms): 2,509 to 4,084 s each on 16 vCPUs (AMD EPYC, Intel Xeon).", "PBEsol single points without a core hole and with each, in VASP, from a semilocal warm-up, 3 runs (160 to 161 atoms): 494 to 1,900 s each on 16 vCPUs (AMD EPYC).", "PBEsol single point without a core hole, in VASP, from a semilocal warm-up (160 atoms): 256 s on 16 vCPUs (AMD EPYC)."]}